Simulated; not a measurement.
{"material": "amorphous SiO₂/largely crystalline HfO₂ with an oxide layer of 75% Na and 25% Ta", "family": "dipole layers between amorphous silica and largely crystalline hafnia", "design": {"dopant": "Na", "codopant": "Ta", "share": 25}, "added_cations_1e14_per_cm2": {"Na": 5.44, "Ta": 1.81}, "method": "Learned potentials made this structure. NEP89 quenched the two films, and PET-MAD relaxed them, and then, with every mass set to 25 u, melted the middle of the stack at 5000 K, held it at 3200 K for 4.5 ps, cooled it to 1400 K in 9 ps and then to 100 K, and relaxed it. r²SCAN at 500 eV (PAW, Γ point, dipole correction) then relaxed it for up to 12 steps, towards 0.12 eV/Å. Atoms tagged 0 stayed where the potentials put them, and those tagged 2 moved as one body. The undoped stacks' and crystalline oxides' values were calculated beforehand in the DFT code, with the same PAW files. A threshold shift is the vacuum step of a blank, which is the same stack with a layer of HfO₂, less this stack's.", "check_against_measurements": "This method missed its check: for six elements, differences between mean shifts were 0.32 V off, where 0.25 was allowed and predicting no change gives 0.44. That supports a large change's direction, and not its size. The other quantities are unchecked. No measured shift was compared for Na.", "limits": "There is no silicon channel, gate metal or fixed charge, and the layer was put at the interface by hand. The potentials have no explicit long-range electrostatics. PET-MAD's energies favour large dipoles more than r²SCAN's do, so it probably exaggerates differences between layers. The slab's free faces can set its gap. The melt's height is fixed by an assumed volume for each oxide, which the added thickness mostly repeats.", "note": "This is one small glass. Its step scatters from glass to glass by 0.6 to 1.2 V, depending on the layer, so only the mean of many is a prediction. A state's shares are as the DFT code divides it among the atoms, and another division would give other shares.", "zero_of_the_shifts": "The blank only adds HfO₂ to HfO₂, which should shift nothing, yet its vacuum step lies 0.26 ± 0.05 V from that of the stack with no layer, for an unknown cause. So the zero of these shifts is unsure by about that much, and those from the blank were mostly more negative than the measured ones.", "threshold_shift_of_all_cells_V": {"mean": -1.334, "standard_error": 0.088, "cells": 127, "mean_from_the_stack_with_no_layer": -1.066}, "r2SCAN": {"vacuum_step_hafnia_less_silica_eV": 0.09, "slab_gap_eV": 4.009, "highest_filled_state_shares": {"O": 0.95, "Si": 0.0, "Hf": 0.05, "Ta": 0.0, "Na": 0.0}, "lowest_empty_state_shares": {"O": 0.66, "Si": 0.19, "Hf": 0.04, "Ta": 0.03, "Na": 0.09}, "threshold_shift_V": -1.583, "largest_force_left_eV_per_angstrom": 0.092, "dopants": {"Na": {"effective_coordination_number": 3.35, "oxygen_bond_angstrom": 2.287, "share_of_its_oxygens_on_Si": 0.53, "share_of_its_oxygens_on_Hf": 0.53}, "Ta": {"effective_coordination_number": 3.98, "oxygen_bond_angstrom": 1.866, "share_of_its_oxygens_on_Si": 0.12, "share_of_its_oxygens_on_Hf": 0.75}}, "Si_O_Si_bridges": 44, "oxygens_on_one_Si": 8, "O_O_bonds": 0}, "HSE06_on_that_structure": {"vacuum_step_hafnia_less_silica_eV": 0.045, "slab_gap_eV": 5.003}, "structure_from_the_learned_potentials": {"cell_angstrom": [10.5, 10.5, 29.0], "elements": "O Si Si O O Si Si O O Si O O Si O O O O O Si O O O O O O O O O Si O O Si O O O Si Si O O O Si O O O Si O O Si O O Si Si Si O Si O O O O Si O O Si Si Si O Si Si O O O O Hf Hf O Hf Hf O O O Hf Hf O O O O O O O O O O Hf O O O Hf Hf Hf O O O O O O Hf O Hf O O O O O O O O O Hf Hf Hf O O O Hf O O O Hf O O Hf Hf Hf O O Hf O O Hf O O Hf O Hf O O Ta O Na Na O Na Na O O Na Na Ta O O", "tags": "1000101111101001001100001010101011101111000010000101110001101010001001101211121122121222121222211212211122211212112222212111111212112122221111221111111111111111", "positions_angstrom": [[10.176, 10.416, 10.482], [2.773, 7.508, 6.378], [5.548, 6.995, 7.182], [3.584, 1.217, 8.123], [2.851, 1.66, 10.575], [3.217, 6.475, 8.889], [10.48, 4.717, 10.777], [8.833, 4.069, 17.418], [4.438, 10.04, 9.807], [5.035, 9.296, 11.139], [8.277, 2.52, 9.475], [2.497, 7.604, 7.978], [5.264, 9.744, 15.96], [8.548, 8.969, 6.22], [0.393, 4.509, 6.957], [9.812, 8.448, 12.173], [6.854, 7.806, 7.694], [10.115, 5.268, 9.32], [4.045, 1.081, 9.63], [3.685, 8.934, 11.983], [9.142, 8.653, 8.791], [6.147, 5.694, 6.421], [2.276, 0.732, 5.991], [8.913, 0.657, 7.757], [1.32, 3.856, 10.906], [10.33, 0.14, 5.613], [10.274, 0.398, 13.273], [8.212, 4.478, 7.664], [9.702, 10.067, 12.045], [4.796, 1.503, 5.841], [9.259, 3.857, 11.45], [2.027, 4.667, 6.911], [3.117, 6.716, 10.507], [8.088, 10.227, 12.45], [5.33, 2.042, 10.01], [0.05, 9.358, 9.211], [5.344, 3.668, 9.855], [5.566, 0.123, 12.04], [6.039, 8.133, 10.997], [1.738, 7.506, 12.571], [6.69, 4.342, 7.121], [7.545, 0.778, 5.497], [4.416, 7.71, 6.226], [2.776, 3.269, 6.501], [7.028, 0.579, 11.576], [5.593, 3.934, 8.264], [2.401, 5.958, 5.943], [9.656, 5.201, 7.772], [9.346, 6.672, 7.161], [7.371, 2.117, 11.922], [8.824, 0.057, 6.225], [2.768, 3.14, 11.322], [0.501, 7.559, 11.554], [0.828, 8.184, 10.082], [1.202, 10.078, 6.318], [2.55, 5.073, 8.399], [4.798, 6.534, 8.543], [10.39, 6.074, 11.626], [3.965, 4.073, 10.612], [6.364, 1.635, 6.254], [6.67, 4.27, 10.637], [6.475, 1.238, 7.836], [7.893, 3.224, 10.879], [3.366, 1.736, 6.608], [7.773, 1.135, 8.82], [0.888, 9.844, 7.909], [3.262, 7.369, 12.007], [8.456, 7.984, 7.486], [6.737, 3.186, 6.009], [2.749, 2.86, 12.872], [7.379, 0.172, 10.044], [1.851, 8.677, 5.725], [1.581, 3.293, 19.366], [4.767, 2.153, 23.077], [6.634, 0.247, 15.942], [6.789, 0.521, 18.165], [10.132, 5.786, 18.188], [3.016, 1.004, 23.501], [8.494, 6.887, 17.546], [9.772, 0.646, 16.137], [3.014, 10.07, 21.974], [6.519, 10.068, 21.972], [0.632, 1.844, 18.53], [4.766, 3.406, 21.495], [8.516, 8.746, 14.898], [6.519, 8.696, 23.442], [10.017, 8.695, 23.453], [8.278, 8.658, 21.491], [3.567, 7.498, 16.384], [3.014, 6.257, 23.503], [3.198, 7.34, 19.104], [4.767, 0.681, 21.686], [10.014, 4.815, 21.978], [8.266, 5.933, 21.683], [6.518, 1.004, 23.5], [1.327, 4.556, 17.792], [8.269, 8.207, 19.375], [4.766, 7.403, 23.074], [7.682, 7.179, 15.74], [1.258, 8.657, 21.491], [8.269, 3.408, 21.494], [8.718, 5.613, 14.928], [6.631, 4.552, 19.899], [6.429, 7.486, 19.36], [1.266, 0.684, 21.685], [3.013, 4.816, 21.981], [4.765, 5.93, 21.688], [10.07, 0.298, 18.093], [6.402, 10.06, 19.863], [6.518, 3.445, 23.448], [3.935, 10.298, 15.303], [8.269, 0.684, 21.682], [8.241, 9.569, 17.899], [1.079, 7.06, 17.664], [1.265, 3.406, 21.498], [3.012, 8.696, 23.442], [6.516, 6.255, 23.501], [8.269, 2.151, 23.076], [6.516, 4.817, 21.977], [4.786, 3.735, 19.267], [4.768, 8.656, 21.491], [3.31, 2.414, 18.9], [4.658, 5.038, 17.86], [4.769, 8.567, 19.406], [8.488, 1.459, 18.903], [10.056, 9.694, 19.854], [9.947, 4.403, 19.768], [8.268, 7.403, 23.073], [3.006, 4.759, 19.901], [10.012, 3.443, 23.452], [1.362, 8.435, 19.324], [8.512, 0.252, 14.807], [1.263, 7.404, 23.075], [3.015, 9.738, 19.882], [10.013, 6.252, 23.503], [10.017, 10.065, 21.976], [10.016, 1.0, 23.503], [1.264, 5.932, 21.687], [2.914, 5.923, 17.625], [6.233, 2.439, 18.474], [5.079, 9.756, 17.645], [8.125, 3.37, 19.299], [3.016, 3.446, 23.453], [1.266, 2.15, 23.08], [5.821, 8.282, 15.437], [4.122, 6.609, 13.134], [4.472, 6.506, 15.044], [3.325, 5.17, 15.575], [0.365, 2.526, 13.04], [7.783, 7.115, 11.612], [10.016, 7.134, 19.666], [3.598, 0.636, 13.257], [1.903, 8.919, 15.812], [0.195, 3.559, 15.024], [1.209, 9.67, 17.783], [2.99, 0.521, 17.926], [2.404, 3.329, 15.063], [8.999, 3.831, 15.495], [6.16, 5.816, 15.313], [8.134, 2.383, 14.699]]}, "structure_after_r2SCAN": {"cell_angstrom": [10.5, 10.5, 29.0], "elements": "O Si Si O O Si Si O O Si O O Si O O O O O Si O O O O O O O O O Si O O Si O O O Si Si O O O Si O O O Si O O Si O O Si Si Si O Si O O O O Si O O Si Si Si O Si Si O O O O Hf Hf O Hf Hf O O O Hf Hf O O O O O O O O O O Hf O O O Hf Hf Hf O O O O O O Hf O Hf O O O O O O O O O Hf Hf Hf O O O Hf O O O Hf O O Hf Hf Hf O O Hf O O Hf O O Hf O Hf O O Ta O Na Na O Na Na O O Na Na Ta O O", "tags": "1000101111101001001100001010101011101111000010000101110001101010001001101211121122121222121222211212211122211212112222212111111212112122221111221111111111111111", "positions_angstrom": [[10.214, 10.446, 10.417], [2.773, 7.508, 6.378], [5.548, 6.995, 7.182], [3.584, 1.217, 8.123], [2.908, 1.618, 10.579], [3.217, 6.475, 8.889], [10.527, 4.698, 10.763], [9.304, 4.162, 17.224], [4.561, 10.042, 9.763], [5.146, 9.3, 11.108], [8.286, 2.522, 9.469], [2.497, 7.604, 7.978], [5.718, 9.799, 15.798], [8.548, 8.969, 6.22], [0.393, 4.509, 6.957], [9.863, 8.437, 12.089], [6.854, 7.806, 7.694], [10.115, 5.268, 9.32], [4.099, 1.067, 9.618], [3.763, 8.959, 11.901], [9.142, 8.653, 8.791], [6.147, 5.694, 6.421], [2.276, 0.732, 5.991], [8.913, 0.657, 7.757], [1.328, 3.761, 10.866], [10.33, 0.14, 5.613], [10.502, 0.385, 13.127], [8.212, 4.478, 7.664], [9.806, 10.058, 11.971], [4.796, 1.503, 5.841], [9.273, 3.895, 11.437], [2.027, 4.667, 6.911], [3.128, 6.709, 10.502], [8.227, 10.279, 12.434], [5.366, 2.044, 9.998], [0.05, 9.358, 9.211], [5.363, 3.667, 9.855], [5.662, 0.111, 12.035], [6.165, 8.144, 11.01], [1.824, 7.585, 12.56], [6.69, 4.342, 7.121], [7.545, 0.778, 5.497], [4.416, 7.71, 6.226], [2.776, 3.269, 6.501], [7.117, 0.59, 11.589], [5.593, 3.934, 8.264], [2.401, 5.958, 5.943], [9.656, 5.201, 7.772], [9.346, 6.672, 7.161], [7.4, 2.137, 11.916], [8.824, 0.057, 6.225], [2.806, 3.112, 11.295], [0.589, 7.554, 11.529], [0.867, 8.188, 10.048], [1.202, 10.078, 6.318], [2.55, 5.073, 8.399], [4.798, 6.534, 8.543], [10.582, 6.038, 11.625], [3.968, 4.065, 10.568], [6.364, 1.635, 6.254], [6.68, 4.272, 10.625], [6.475, 1.238, 7.836], [7.915, 3.246, 10.874], [3.366, 1.736, 6.608], [7.773, 1.135, 8.82], [0.888, 9.844, 7.909], [3.338, 7.403, 11.982], [8.456, 7.984, 7.486], [6.737, 3.186, 6.009], [2.856, 2.869, 12.846], [7.425, 0.174, 10.049], [1.851, 8.677, 5.725], [2.154, 3.281, 19.162], [5.351, 2.167, 22.861], [7.065, 0.332, 15.766], [7.337, 0.54, 17.981], [10.699, 5.812, 17.997], [3.6, 1.018, 23.285], [9.085, 6.94, 17.346], [10.283, 0.736, 15.939], [3.598, 10.084, 21.758], [7.103, 10.083, 21.756], [1.228, 1.839, 18.302], [5.35, 3.42, 21.279], [8.951, 8.819, 14.744], [7.103, 8.71, 23.226], [10.601, 8.709, 23.237], [8.862, 8.672, 21.274], [4.125, 7.489, 16.306], [3.598, 6.271, 23.286], [3.761, 7.352, 18.98], [5.351, 0.695, 21.47], [10.598, 4.829, 21.762], [8.85, 5.948, 21.466], [7.102, 1.018, 23.284], [1.888, 4.534, 17.587], [8.837, 8.24, 19.158], [5.35, 7.417, 22.858], [8.137, 7.28, 15.614], [1.842, 8.671, 21.274], [8.853, 3.422, 21.277], [9.138, 5.778, 14.684], [7.212, 4.569, 19.691], [6.996, 7.518, 19.098], [1.85, 0.699, 21.469], [3.597, 4.831, 21.764], [5.349, 5.945, 21.471], [10.63, 0.319, 17.874], [6.987, 10.068, 19.658], [7.102, 3.459, 23.232], [4.356, 10.333, 15.195], [8.852, 0.698, 21.466], [8.78, 9.595, 17.651], [1.674, 7.05, 17.499], [1.849, 3.42, 21.282], [3.596, 8.711, 23.226], [7.1, 6.27, 23.285], [8.852, 2.165, 22.86], [7.1, 4.832, 21.761], [5.384, 3.738, 19.058], [5.351, 8.67, 21.274], [3.888, 2.431, 18.695], [5.284, 5.044, 17.65], [5.326, 8.583, 19.206], [9.051, 1.479, 18.682], [10.611, 9.713, 19.628], [10.526, 4.406, 19.551], [8.852, 7.417, 22.857], [3.575, 4.792, 19.646], [10.596, 3.457, 23.236], [1.929, 8.458, 19.123], [8.93, 0.339, 14.706], [1.847, 7.418, 22.859], [3.575, 9.771, 19.658], [10.597, 6.266, 23.287], [10.601, 10.079, 21.76], [10.6, 1.014, 23.287], [1.848, 5.946, 21.471], [3.494, 5.881, 17.556], [6.81, 2.457, 18.276], [5.605, 9.782, 17.473], [8.701, 3.386, 19.105], [3.6, 3.46, 23.237], [1.849, 2.164, 22.864], [6.278, 8.359, 15.229], [4.269, 6.67, 13.062], [4.909, 6.52, 14.906], [3.848, 5.145, 15.464], [0.551, 2.518, 13.061], [7.773, 7.271, 12.187], [10.58, 7.145, 19.473], [3.774, 0.719, 13.244], [2.387, 8.803, 15.648], [0.561, 3.772, 14.897], [1.739, 9.662, 17.557], [3.516, 0.539, 17.694], [2.687, 3.399, 15.113], [9.357, 3.995, 15.304], [6.647, 5.895, 15.018], [8.604, 2.482, 14.501]]}, "run_times": ["melt and quench of 2 cells with the learned potential PET-MAD, 64 runs (160 atoms): 1,994 to 6,026 s each on 4 vCPUs (AMD EPYC, Intel Xeon).", "r²SCAN relaxation, 127 runs (160 atoms): 106 to 1,113 s each on 16 vCPUs (AMD EPYC, Intel Xeon).", "HSE06 single point, 4 runs (160 atoms): 590 to 739 s each on 16 vCPUs (AMD EPYC, Intel Xeon)."]}